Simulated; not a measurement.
{"formula": "La3Y2Sb3", "space_group": "P6_3/mcm", "property": "Mössbauer parameters", "of": {"nucleus": "121Sb"}, "method": {"name": "r²SCAN+rVV10", "program": "dft", "known_error": "In our tests its isomer shifts missed 16 measured ones by 0.5 mm/s on average, and its quadrupole couplings missed 83 measured ones of various elements, three of them Sb's, by 10% in the median."}, "notes": ["The parameters are for atoms at rest. Velocities are for the γ ray of 37.13 keV. The coupling is eQVzz, for the ground level's tabulated quadrupole moment Q of −543 mb (Stone, IAEA, INDC(NDS)-0833, 2021).", "The hyperfine field rests on the calculated magnetic order, leaves out its orbital and dipolar parts, and isn't given as a value. At Sb in Pd₂MnSb it was 15% too large (Phys. Rev. C 13, OSTI 7362589).", "The isomer shift is against InSb, from the density at the nucleus by a straight line that is fitted to the measured shifts of 16 sites. In our tests that line put InSb itself at +0.47 mm/s, and not at zero. How well it ranks similar crystals hasn't been tested.", "Spin–orbit coupling is left out, which can move the gradients at and beside Sb. In our tests it moved some heavy elements' by next to nothing, and Bi's in Bi₂Se₃ by over half.", "The gradients are those of the magnetic state, whose order, uneven filling of the orbitals or slight distortion can give a site a gradient or an asymmetry that the structure's symmetry forbids.", "A range runs over a site's atoms, which the magnetic state makes differ."], "caution": "The crystal's structure or ground state is in some doubt; see the notes after the results.", "values": {"sites": {"Sb": {"isomer_shift_mm_per_s": 1.39, "quadrupole_coupling_mm_per_s": 3.34, "Vzz_1e21_V_per_m2": -7.62, "asymmetry": {"from": 0.42, "to": 0.47}, "Vzz_axis": "at right angles to c (towards a neighbouring La)", "contact_hyperfine_field_T": null}}}, "structure": {"cell": {"a": 9.301, "c": 6.542}, "sites": [["La", "6g", 0.2507, 0, 0.25], ["Y", "4d", "1/3", "2/3", 0], ["Sb", "6g", 0.6068, 0, 0.25]], "relaxed_in": "r²SCAN+rVV10", "starting_structure": "a calculated one from the Alexandria database"}, "ground_state": {"method": "r²SCAN+rVV10", "program": "dft", "energy_above_hull_meV_per_atom": 33, "magnetic_order": "antiferromagnetic", "kind_of_order_is_decided_in_this_method": false}, "notes_on_the_results": {"notes": ["At Sb the calculation gives a contact hyperfine field of size 0.0 to 4.0 T.", "By Löwdin's projections, Sb's valence shell holds 1.50 s and 3.78 p electrons, of which the p orbital along the axis of Vzz holds 1.26 electrons, and the two across it 1.26 each on average. These counts move charge from anions to cations, so they compare only between sites with like neighbours, and to about 0.03 electron. In our tests an imbalance of under 0.2 electron followed the gradient poorly. In a few test crystals an s electron was worth about −19 mm/s of shift, and a p electron +1.", "The remaining notes are on the crystal's structure and ground state.", "The magnetic order is undecided, since the lowest states are too close to rank with confidence. DFT often gives a metal weak moments that the real one lacks, so this one's may not be real."]}, "run_times": {"this_property": ["r²SCAN+rVV10 single point with electric field gradients, 2 runs (32 atoms, spin-polarised): 4.0 min (60 k-points) and 6.1 min (96 k-points) on 16 vCPUs (AMD EPYC).", "r²SCAN+rVV10 single point (32 atoms, 144 k-points, spin-polarised): 8.8 min on 16 vCPUs (AMD EPYC).", "Together these used 5.0 vCPU-hours."]}}